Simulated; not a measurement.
{"material": "NbO on GaAs(001)", "family": "metallic compounds on III–V and II–VI semiconductors", "design": {"semiconductor": "GaAs", "face": "(001)", "contact": "NbO"}, "name": "NbO on GaAs(001)", "semiconductor": "GaAs", "semiconductor_face": "(001)", "contact": "NbO", "contact_structure": "relaxed from COD 1010410", "contact_space_group": "Pm-3m", "spin": "none, so any magnetic order is left out", "terminating_element": null, "segregated_element": null, "method": "Periodic cells of alternating semiconductor and contact, each with two interfaces and its own orientation of the contact, which takes the strain. The learned potential PET-MAD chose each cell's endings and arrangement. Our DFT code then relaxed all but the semiconductor's middle in r²SCAN (PAW, 480 eV). A barrier joins r²SCAN's Fermi level to the bulk's HSE06 band edges through the electrostatic potential in that middle, with spin–orbit coupling in the valence edge. It and the interface energy are means of the cell's two interfaces. The interface energy is against the bulk semiconductor and the strained contact, whose strain energy is the learned potential's, at the chemical potentials given, and against the pure element for any added atoms. A relaxation has settled once its forces are under 0.12 eV/Å and the next step promises under 0.03 eV, or once they are under 0.35 eV/Å and two steps have gained under 0.03 eV.", "check_against_measurements": {"summary": "This method failed its comparison with measurements on such contacts. Against 47 published barriers of cleanly laid contacts on III–V crystals, nearly all pure metals and two on an antimony-covered face, it was 0.30 eV off (root mean square), and 0.19 eV too low on average. The difference between two contacts on one crystal was 0.22 eV off, which is worse than the 0.17 eV of predicting none, though the difference between two semiconductors under one metal did beat that. These compounds, the ordered alloys and interface energies are unchecked. So these values are this method's, and aren't known to be a real contact's.", "properties": {}}, "notes": ["a negative interface energy may mean that the two crystals gain by reacting, or may come from a free chemical potential's being put in the middle of its range. The barrier is that of the arrangements found, and another search could give a different one", "arsenic's chemical potential is against its layers as r²SCAN relaxed them, which lie much further apart than in grey arsenic", "every interface is clean and at 0 K; the search lets the outer 3 to 4 Å of each crystal mix, which for a reactive metal can take up most or all of the contact, as that may be only 11 Å thick", "the search is short and can miss the lowest arrangement, and the barriers have no image lowering or band bending", "the k-mesh is shifted to leave out the zone's centre, so states at a band's very edge aren't sampled; a negative barrier means that the Fermi level lies in the band, and its size is rough", "VASP supplied the band edges' small steps from the k-mesh to the true extrema, and the spin–orbit shift"], "caution": "Some of these results are doubtful; see the notes after them.", "electron_barrier_eV": 0.75, "hole_barrier_eV": 0.48, "hse06_band_gap_eV": 1.23, "interface_energy_J_per_m2": 0.02, "values_are": "means over the cells", "cells_without_a_result": 0, "barrier_standard_error_eV": 0.14, "barrier_standard_error_is": "from these cells' scatter", "chemical_potentials_against_the_elements_eV": {"Ga": -0.45, "As": -0.45, "Nb": -2.22, "O": -2.22}, "cells": [{"contact_face": "(110)", "contact_strains_percent": [0.8, -4.9], "area_angstrom2": 96.5, "formula": "As53Ga48Nb50O58", "electron_barrier_eV": 0.46, "hole_barrier_eV": 0.77, "interface_energy_J_per_m2": 0.15, "rough_electron_barriers_at_the_semiconductors_upper_and_lower_faces_from_the_field_in_its_middle_eV": [0.08, 0.84], "k_mesh": [4, 2, 1], "largest_force_eV_per_angstrom": 0.118, "relaxation_settled": true, "thickest_mixed_layer_angstrom": 0.3, "contact_atoms": 108, "contact_atoms_over_3.6_angstrom_from_the_semiconductors": 75, "structure_from_the_learned_potential": {"lattice_angstrom": [[8.019, 0.0, 0.0], [0.0, 12.029, 0.0], [3.935, -5.107, 38.818]], "species": ["Nb", "Nb", "Nb", "Nb", "O", "Nb", "O", "O", "O", "Nb", "Nb", "O", "O", "O", "Nb", "O", "O", "O", "O", "O", "O", "Nb", "Nb", "O", "Nb", "Nb", "O", "Nb", "Nb", "O", "O", "O", "Nb", "Nb", "O", "O", "Nb", "O", "As", "As", "As", "As", "As", "Ga", "Ga", "Ga", "Ga", "Ga", "Ga", "As", "As", "As", "As", "As", "As", "Ga", "Ga", "Ga", "Ga", "Ga", "Ga", "As", "As", "As", "As", "As", "As", "Ga", "Ga", "Ga", "Ga", "Ga", "Ga", "As", "As", "As", "As", "As", "As", "Ga", "Ga", "Ga", "Ga", "Ga", "Ga", "As", "As", "As", "As", "As", "As", "Ga", "Ga", "Ga", "Ga", "Ga", "Ga", "As", "As", "As", "As", "As", "As", "Ga", "Ga", "Ga", "Ga", "Ga", "Ga", "As", "As", "As", "As", "As", "As", "Ga", "Ga", "Ga", "Ga", "Ga", "Ga", "As", "As", "As", "As", "As", "As", "Ga", "Ga", "Ga", "Ga", "Ga", "Ga", "As", "As", "As", "O", "As", "As", "As", "O", "Nb", "O", "Nb", "O", "O", "O", "Nb", "Nb", "O", "Nb", "O", "Nb", "Nb", "Nb", "O", "O", "Nb", "O", "O", "O", "Nb", "O", "O", "O", "O", "O", "Nb", "O", "Nb", "O", "Nb", "O", "Nb", "Nb", "Nb", "Nb", "Nb", "Nb", "Nb", "Nb", "O", "O", "O", "O", "Nb", "Nb", "Nb", "Nb", "O", "O", "O", "O", "O", "O", "O", "O", "Nb", "Nb", "Nb", "Nb", "Nb", "Nb", "Nb", "Nb", "O", "O", "O", "O"], "cartesian_positions_angstrom": [[4.15, 5.513, -16.284], [0.166, 5.579, -16.317], [0.152, 8.429, -16.362], [4.165, 8.43, -16.158], [2.145, 11.386, -16.328], [0.136, 2.304, -16.265], [2.136, 2.4, -16.307], [6.139, 2.411, -16.278], [2.159, 5.522, -16.288], [4.147, 11.455, -16.176], [0.136, 11.526, -16.305], [6.148, 11.368, -16.288], [2.164, 8.507, -16.309], [6.159, 8.531, -16.304], [4.133, 2.332, -16.21], [6.173, 5.498, -16.242], [0.134, 7.026, -14.892], [0.132, 0.895, -14.824], [4.408, 6.905, -14.702], [0.23, 3.94, -14.81], [4.126, 0.942, -14.784], [2.13, 9.988, -14.645], [6.151, 9.973, -14.608], [3.978, 3.954, -14.808], [5.818, 6.126, -13.327], [0.175, 8.417, -13.358], [6.15, 8.329, -13.296], [0.118, 11.514, -13.29], [4.133, 11.567, -13.285], [2.145, 8.405, -13.288], [6.135, 11.541, -13.291], [2.121, 11.525, -13.294], [4.103, 8.49, -13.174], [0.144, 4.187, -12.978], [6.082, 4.131, -13.062], [7.727, 6.024, -12.575], [3.953, 4.09, -12.9], [2.03, 4.297, -12.664], [0.043, 1.902, -11.592], [4.111, 1.852, -11.538], [4.312, 6.301, -11.351], [0.069, 9.891, -11.201], [4.09, 10.054, -11.147], [2.039, 1.941, -10.152], [6.097, 1.941, -10.1], [2.041, 10.021, -9.817], [6.105, 10.023, -9.806], [6.343, 6.054, -9.765], [0.948, 6.026, -9.561], [1.977, 3.973, -8.655], [6.021, 3.93, -8.576], [1.985, 7.98, -8.474], [2.038, 0.052, -8.523], [6.07, 0.044, -8.506], [6.035, 8.04, -8.384], [3.981, 4.015, -7.183], [8.026, 3.941, -7.133], [4.039, 0.025, -7.115], [0.042, 0.033, -7.1], [3.989, 7.971, -7.052], [0.021, 8.057, -6.992], [4.005, 2.026, -5.692], [4.006, 5.969, -5.673], [4.004, 10.028, -5.687], [8.024, 2.001, -5.65], [8.023, 5.979, -5.681], [8.026, 10.069, -5.642], [6.015, 10.024, -4.253], [6.015, 2.005, -4.253], [6.015, 6.015, -4.253], [2.005, 10.024, -4.253], [2.005, 2.005, -4.253], [2.005, 6.015, -4.253], [6.015, 0.0, -2.835], [6.015, 4.01, -2.835], [6.015, 8.019, -2.835], [2.005, 12.029, -2.835], [2.005, 4.01, -2.835], [2.005, 8.019, -2.835], [0.0, 8.019, -1.418], [0.0, 0.0, -1.418], [0.0, 4.01, -1.418], [4.01, 8.019, -1.418], [4.01, 0.0, -1.418], [4.01, 4.01, -1.418], [0.0, 10.024, 0.0], [0.0, 2.005, 0.0], [0.0, 6.015, 0.0], [4.01, 10.024, 0.0], [4.01, 2.005, 0.0], [4.01, 6.015, 0.0], [2.005, 6.015, 1.418], [2.005, 10.024, 1.418], [2.005, 2.005, 1.418], [6.015, 6.015, 1.418], [6.015, 10.024, 1.418], [6.015, 2.005, 1.418], [2.005, 8.019, 2.835], [2.005, 12.029, 2.835], [2.005, 4.01, 2.835], [6.015, 8.019, 2.835], [6.015, 12.029, 2.835], [6.015, 4.01, 2.835], [4.01, 4.01, 4.253], [4.01, 8.019, 4.253], [4.01, 0.0, 4.253], [8.019, 4.01, 4.253], [8.019, 8.019, 4.253], [8.019, 0.0, 4.253], [4.052, 6.021, 5.704], [4.036, 10.019, 5.684], [4.081, 2.004, 5.664], [7.965, 6.018, 5.708], [7.94, 10.014, 5.683], [8.005, 2.009, 5.664], [2.039, 2.045, 6.955], [1.974, 10.022, 6.958], [2.0, 6.041, 7.002], [6.049, 1.969, 7.157], [5.98, 10.014, 7.216], [6.003, 6.024, 7.237], [1.952, 0.027, 8.277], [1.917, 8.044, 8.393], [2.088, 4.028, 8.38], [6.12, 3.945, 8.657], [6.028, 12.027, 8.699], [5.929, 8.037, 8.784], [3.816, 11.997, 9.793], [4.004, 3.775, 9.851], [0.226, 3.931, 9.926], [3.733, 8.182, 9.984], [0.176, 12.011, 9.937], [0.07, 8.173, 10.006], [0.557, 6.028, 11.216], [3.142, 10.198, 11.337], [3.305, 1.875, 11.277], [4.045, 4.853, 11.428], [0.76, 1.984, 11.383], [0.631, 10.139, 11.475], [3.085, 6.342, 11.688], [6.054, 3.472, 13.152], [4.012, 3.516, 13.331], [5.5, 8.92, 13.29], [7.362, 5.006, 13.336], [6.101, 6.254, 13.646], [2.041, 4.142, 13.513], [6.046, 0.434, 13.393], [8.02, 12.109, 13.596], [3.967, 0.69, 13.622], [1.954, 0.49, 13.724], [3.705, 9.229, 13.839], [2.194, 8.063, 13.854], [2.487, 6.158, 14.247], [1.606, 2.349, 14.436], [6.278, 2.017, 14.702], [0.475, 5.984, 14.618], [7.863, 3.52, 14.676], [5.842, 7.868, 14.896], [3.92, 10.903, 14.949], [8.106, 10.787, 15.042], [4.019, 4.9, 14.979], [4.034, 3.191, 16.209], [2.038, 3.318, 16.39], [6.107, 9.381, 16.421], [6.118, 6.334, 16.446], [2.114, 6.341, 16.519], [6.03, 3.321, 16.504], [8.117, 0.277, 16.5], [6.086, 0.384, 16.46], [0.125, 9.46, 16.581], [2.095, 9.377, 16.63], [4.073, 9.342, 16.527], [2.09, 0.302, 16.653], [4.108, 6.411, 16.474], [4.06, 0.4, 16.412], [0.107, 6.373, 16.601], [8.057, 3.283, 16.704], [1.989, 4.834, 17.978], [2.014, 10.86, 18.065], [6.16, 4.866, 17.962], [6.146, 10.872, 17.949], [4.062, 1.852, 17.955], [4.081, 7.882, 18.026], [8.087, 1.811, 18.104], [8.076, 7.864, 18.059], [4.08, 0.423, 19.611], [4.075, 6.43, 19.589], [8.085, 0.26, 19.541], [8.09, 6.25, 19.468], [2.07, 3.345, 19.52], [2.061, 9.334, 19.594], [6.076, 3.372, 19.503], [6.066, 9.367, 19.513], [2.072, 0.361, 19.568], [2.075, 6.329, 19.511], [6.079, 0.35, 19.487], [6.079, 6.358, 19.488], [4.076, 3.248, 19.534], [4.071, 9.298, 19.666], [8.084, 3.459, 19.512], [8.073, 9.452, 19.494], [2.12, 1.84, 21.08], [2.093, 7.861, 21.101], [6.053, 1.84, 21.061], [6.048, 7.873, 21.076], [4.088, 10.876, 21.064], [4.074, 4.856, 20.971], [8.065, 10.856, 21.096], [8.084, 4.838, 21.076]]}, "structure_relaxed_in_r2scan": {"lattice_angstrom": [[8.019, 0.0, 0.0], [0.0, 12.029, 0.0], [3.941, -5.045, 38.723]], "species": ["Nb", "Nb", "Nb", "Nb", "O", "Nb", "O", "O", "O", "Nb", "Nb", "O", "O", "O", "Nb", "O", "O", "O", "O", "O", "O", "Nb", "Nb", "O", "Nb", "Nb", "O", "Nb", "Nb", "O", "O", "O", "Nb", "Nb", "O", "O", "Nb", "O", "As", "As", "As", "As", "As", "Ga", "Ga", "Ga", "Ga", "Ga", "Ga", "As", "As", "As", "As", "As", "As", "Ga", "Ga", "Ga", "Ga", "Ga", "Ga", "As", "As", "As", "As", "As", "As", "Ga", "Ga", "Ga", "Ga", "Ga", "Ga", "As", "As", "As", "As", "As", "As", "Ga", "Ga", "Ga", "Ga", "Ga", "Ga", "As", "As", "As", "As", "As", "As", "Ga", "Ga", "Ga", "Ga", "Ga", "Ga", "As", "As", "As", "As", "As", "As", "Ga", "Ga", "Ga", "Ga", "Ga", "Ga", "As", "As", "As", "As", "As", "As", "Ga", "Ga", "Ga", "Ga", "Ga", "Ga", "As", "As", "As", "As", "As", "As", "Ga", "Ga", "Ga", "Ga", "Ga", "Ga", "As", "As", "As", "O", "As", "As", "As", "O", "Nb", "O", "Nb", "O", "O", "O", "Nb", "Nb", "O", "Nb", "O", "Nb", "Nb", "Nb", "O", "O", "Nb", "O", "O", "O", "Nb", "O", "O", "O", "O", "O", "Nb", "O", "Nb", "O", "Nb", "O", "Nb", "Nb", "Nb", "Nb", "Nb", "Nb", "Nb", "Nb", "O", "O", "O", "O", "Nb", "Nb", "Nb", "Nb", "O", "O", "O", "O", "O", "O", "O", "O", "Nb", "Nb", "Nb", "Nb", "Nb", "Nb", "Nb", "Nb", "O", "O", "O", "O"], "cartesian_positions_angstrom": [[4.107, 5.494, -16.282], [0.132, 5.529, -16.32], [0.118, 8.434, -16.34], [4.133, 8.366, -16.209], [2.119, 11.358, -16.341], [0.111, 2.303, -16.256], [2.114, 2.384, -16.322], [6.12, 2.395, -16.296], [2.119, 5.522, -16.264], [4.124, 11.493, -16.25], [0.114, 11.492, -16.272], [6.128, 11.347, -16.313], [2.132, 8.504, -16.315], [6.128, 8.521, -16.322], [4.116, 2.293, -16.212], [6.135, 5.475, -16.205], [0.03, 6.994, -14.907], [0.112, 0.908, -14.84], [4.356, 6.903, -14.731], [0.204, 3.921, -14.822], [4.109, 0.907, -14.806], [2.114, 9.971, -14.675], [6.131, 9.946, -14.651], [3.971, 3.923, -14.79], [5.865, 6.074, -13.435], [0.16, 8.39, -13.367], [6.125, 8.277, -13.362], [0.099, 11.522, -13.31], [4.119, 11.54, -13.272], [2.128, 8.336, -13.36], [6.12, 11.551, -13.338], [2.105, 11.545, -13.343], [4.087, 8.522, -13.187], [0.153, 4.206, -12.982], [6.094, 4.105, -13.038], [7.71, 6.063, -12.58], [3.981, 4.123, -12.889], [2.023, 4.262, -12.682], [0.037, 1.891, -11.6], [4.109, 1.854, -11.556], [4.372, 6.301, -11.402], [0.045, 9.901, -11.211], [4.058, 10.064, -11.121], [2.033, 1.965, -10.176], [6.089, 1.955, -10.122], [2.002, 10.013, -9.801], [6.094, 10.015, -9.798], [6.356, 6.062, -9.787], [0.94, 6.022, -9.59], [1.971, 3.969, -8.639], [6.006, 3.937, -8.58], [1.982, 7.97, -8.462], [2.032, 0.067, -8.533], [6.058, 0.056, -8.513], [6.021, 8.035, -8.376], [3.978, 4.014, -7.184], [8.014, 3.944, -7.135], [4.031, 0.026, -7.116], [0.035, 0.037, -7.111], [3.984, 7.976, -7.043], [0.014, 8.051, -6.99], [4.005, 2.026, -5.686], [4.007, 5.969, -5.666], [4.004, 10.036, -5.679], [8.022, 2.002, -5.649], [8.021, 5.975, -5.673], [8.026, 10.075, -5.643], [6.015, 10.024, -4.253], [6.015, 2.005, -4.253], [6.015, 6.015, -4.253], [2.005, 10.024, -4.253], [2.005, 2.005, -4.253], [2.005, 6.015, -4.253], [6.015, 0.0, -2.835], [6.015, 4.01, -2.835], [6.015, 8.019, -2.835], [2.005, 12.029, -2.835], [2.005, 4.01, -2.835], [2.005, 8.019, -2.835], [0.0, 8.019, -1.418], [0.0, 0.0, -1.418], [0.0, 4.01, -1.418], [4.01, 8.019, -1.418], [4.01, 0.0, -1.418], [4.01, 4.01, -1.418], [0.0, 10.024, 0.0], [0.0, 2.005, 0.0], [0.0, 6.015, 0.0], [4.01, 10.024, 0.0], [4.01, 2.005, 0.0], [4.01, 6.015, 0.0], [2.005, 6.015, 1.418], [2.005, 10.024, 1.418], [2.005, 2.005, 1.418], [6.015, 6.015, 1.418], [6.015, 10.024, 1.418], [6.015, 2.005, 1.418], [2.005, 8.019, 2.835], [2.005, 12.029, 2.835], [2.005, 4.01, 2.835], [6.015, 8.019, 2.835], [6.015, 12.029, 2.835], [6.015, 4.01, 2.835], [4.01, 4.01, 4.253], [4.01, 8.019, 4.253], [4.01, 0.0, 4.253], [8.019, 4.01, 4.253], [8.019, 8.019, 4.253], [8.019, 0.0, 4.253], [4.05, 6.026, 5.701], [4.038, 10.019, 5.68], [4.081, 2.001, 5.659], [7.974, 6.023, 5.701], [7.943, 10.014, 5.672], [8.006, 2.005, 5.664], [2.042, 2.029, 6.965], [1.974, 10.02, 6.969], [2.002, 6.054, 7.027], [6.047, 1.964, 7.157], [5.989, 10.007, 7.206], [6.011, 6.035, 7.229], [1.953, 0.012, 8.295], [1.923, 8.064, 8.416], [2.071, 4.021, 8.366], [6.109, 3.96, 8.621], [6.032, 12.011, 8.673], [5.945, 8.04, 8.769], [3.833, 11.946, 9.808], [4.001, 3.748, 9.821], [0.202, 3.909, 9.92], [3.761, 8.184, 10.008], [0.164, 12.019, 9.958], [0.072, 8.172, 10.04], [0.56, 5.989, 11.18], [3.168, 10.183, 11.399], [3.338, 1.858, 11.216], [4.005, 4.831, 11.382], [0.669, 1.986, 11.375], [0.644, 10.152, 11.498], [3.072, 6.332, 11.64], [6.001, 3.468, 13.024], [3.988, 3.455, 13.255], [5.562, 8.994, 13.196], [7.281, 4.983, 13.261], [6.088, 6.302, 13.502], [2.039, 4.166, 13.462], [5.994, 0.434, 13.359], [7.986, 12.144, 13.535], [3.945, 0.657, 13.515], [1.954, 0.458, 13.637], [3.73, 9.154, 13.875], [2.178, 7.99, 13.692], [2.379, 6.172, 14.227], [1.567, 2.35, 14.333], [6.227, 2.053, 14.646], [0.405, 5.993, 14.58], [7.819, 3.543, 14.597], [5.921, 7.953, 14.773], [3.939, 10.931, 14.924], [8.091, 10.803, 14.984], [3.97, 4.96, 14.905], [4.025, 3.258, 16.159], [2.023, 3.421, 16.303], [6.087, 9.408, 16.41], [6.138, 6.354, 16.309], [2.093, 6.293, 16.407], [6.031, 3.352, 16.424], [8.086, 0.338, 16.39], [6.062, 0.421, 16.397], [0.1, 9.459, 16.472], [2.06, 9.423, 16.553], [4.059, 9.452, 16.498], [2.043, 0.377, 16.543], [4.118, 6.478, 16.348], [4.041, 0.35, 16.445], [0.093, 6.537, 16.524], [8.069, 3.229, 16.621], [2.03, 4.871, 17.935], [2.027, 10.913, 17.988], [6.109, 4.904, 17.853], [6.081, 10.92, 17.872], [4.035, 1.892, 17.879], [4.065, 7.931, 17.946], [8.067, 1.823, 18.03], [8.07, 7.918, 18.023], [4.06, 0.395, 19.452], [4.063, 6.378, 19.382], [8.061, 0.319, 19.556], [8.068, 6.32, 19.422], [2.052, 3.347, 19.43], [2.044, 9.378, 19.478], [6.056, 3.392, 19.394], [6.054, 9.39, 19.417], [2.049, 0.416, 19.476], [2.061, 6.398, 19.418], [6.065, 0.41, 19.41], [6.064, 6.403, 19.399], [4.054, 3.4, 19.371], [4.051, 9.428, 19.528], [8.064, 3.442, 19.448], [8.052, 9.449, 19.495], [2.054, 1.87, 20.999], [2.06, 7.897, 20.994], [6.06, 1.895, 20.974], [6.056, 7.907, 20.982], [4.065, 10.927, 20.97], [4.056, 4.907, 20.877], [8.051, 10.891, 21.027], [8.071, 4.869, 20.953]]}}, {"contact_face": "(100)", "contact_strains_percent": [-4.9, -4.9], "area_angstrom2": 64.3, "formula": "As36Ga32Nb40O44", "electron_barrier_eV": 0.9, "hole_barrier_eV": 0.32, "interface_energy_J_per_m2": -0.74, "k_mesh": [4, 4, 1], "largest_force_eV_per_angstrom": 0.079, "relaxation_settled": true, "thickest_mixed_layer_angstrom": 0.0, "contact_atoms": 84, "contact_atoms_over_3.6_angstrom_from_the_semiconductors": 64, "structure_from_the_learned_potential": {"lattice_angstrom": [[8.019, 0.0, 0.0], [0.0, 8.019, 0.0], [0.008, -4.006, 41.015]], "species": ["O", "O", "O", "O", "Nb", "Nb", "Nb", "Nb", "Nb", "Nb", "Nb", "Nb", "O", "O", "O", "O", "O", "O", "Nb", "Nb", "Nb", "Nb", "O", "O", "As", "As", "As", "As", "Ga", "Ga", "Ga", "Ga", "As", "As", "As", "As", "Ga", "Ga", "Ga", "Ga", "As", "As", "As", "As", "Ga", "Ga", "Ga", "Ga", "As", "As", "As", "As", "Ga", "Ga", "Ga", "Ga", "As", "As", "As", "As", "Ga", "Ga", "Ga", "Ga", "As", "As", "As", "As", "Ga", "Ga", "Ga", "Ga", "As", "As", "As", "As", "Ga", "Ga", "Ga", "Ga", "As", "As", "As", "As", "Ga", "Ga", "Ga", "Ga", "As", "As", "As", "As", "O", "O", "Nb", "Nb", "Nb", "Nb", "O", "O", "O", "O", "O", "O", "Nb", "Nb", "Nb", "Nb", "Nb", "Nb", "Nb", "Nb", "O", "O", "O", "O", "O", "O", "O", "O", "O", "O", "O", "O", "Nb", "Nb", "Nb", "Nb", "Nb", "Nb", "Nb", "Nb", "Nb", "Nb", "Nb", "Nb", "O", "O", "O", "O", "O", "O", "O", "O", "O", "O", "O", "O", "Nb", "Nb", "Nb", "Nb"], "cartesian_positions_angstrom": [[6.009, 8.015, -16.332], [1.999, 8.014, -16.331], [6.008, 4.005, -16.294], [1.999, 4.005, -16.296], [4.005, 7.97, -16.127], [-0.006, 8.052, -16.124], [2.038, 6.01, -16.087], [5.971, 6.009, -16.089], [1.962, 1.999, -16.089], [6.048, 2.0, -16.087], [4.004, 4.045, -16.076], [-0.005, 3.956, -16.079], [4.001, 8.025, -14.115], [8.011, 7.999, -14.112], [1.992, 6.01, -14.029], [6.014, 6.009, -14.03], [2.005, 1.994, -14.03], [6.002, 1.994, -14.029], [8.014, 6.008, -14.0], [4.005, 6.028, -14.037], [-0.004, 1.981, -14.036], [4.005, 2.0, -13.999], [4.003, 4.002, -13.982], [8.013, 4.004, -13.984], [4.014, 6.752, -11.291], [4.011, 1.251, -11.288], [0.005, 6.757, -11.289], [8.021, 1.258, -11.288], [2.013, 6.223, -9.935], [6.015, 6.224, -9.936], [6.017, 1.791, -9.935], [2.001, 1.79, -9.935], [2.004, 4.006, -8.75], [6.017, 4.008, -8.752], [2.007, 8.016, -8.294], [6.017, 8.016, -8.294], [4.01, 4.008, -7.25], [-0.0, 4.008, -7.248], [4.012, -0.001, -6.949], [0.002, 8.018, -6.948], [4.01, 5.949, -5.673], [4.01, 2.066, -5.672], [8.02, 5.95, -5.672], [8.02, 2.065, -5.671], [6.015, 2.005, -4.253], [6.015, 6.015, -4.253], [2.005, 2.005, -4.253], [2.005, 6.015, -4.253], [6.015, 4.01, -2.835], [6.015, 0.0, -2.835], [2.005, 4.01, -2.835], [2.005, 0.0, -2.835], [0.0, 0.0, -1.418], [0.0, 4.01, -1.418], [4.01, 0.0, -1.418], [4.01, 4.01, -1.418], [0.0, 2.005, 0.0], [0.0, 6.015, 0.0], [4.01, 2.005, 0.0], [4.01, 6.015, 0.0], [2.005, 6.015, 1.418], [2.005, 2.005, 1.418], [6.015, 6.015, 1.418], [6.015, 2.005, 1.418], [2.005, 0.0, 2.835], [2.005, 4.01, 2.835], [6.015, 0.0, 2.835], [6.015, 4.01, 2.835], [4.01, 4.01, 4.253], [4.01, 0.0, 4.253], [8.019, 4.01, 4.253], [8.019, 0.0, 4.253], [4.047, 6.014, 5.671], [3.968, 2.005, 5.672], [7.978, 6.014, 5.671], [8.057, 2.004, 5.67], [6.012, 2.007, 7.002], [2.002, 6.016, 7.002], [6.012, 6.016, 7.187], [2.002, 2.006, 7.187], [6.009, 3.9, 8.518], [6.01, 0.112, 8.518], [2.001, 4.121, 8.518], [2.0, 7.91, 8.518], [-0.005, 4.014, 9.958], [8.014, 8.02, 9.958], [4.005, 0.004, 9.958], [4.005, 4.01, 9.959], [4.729, 6.017, 11.298], [0.719, 2.007, 11.297], [7.299, 6.017, 11.298], [3.288, 2.007, 11.298], [1.998, 6.014, 13.983], [6.008, 2.003, 13.983], [4.005, 6.016, 14.022], [-0.004, 2.007, 14.022], [7.999, 6.016, 14.044], [3.989, 2.006, 14.044], [3.992, 4.012, 14.036], [8.002, 0.002, 14.039], [8.008, 4.005, 14.034], [3.999, 8.015, 14.036], [5.999, 6.005, 14.122], [1.989, 1.994, 14.122], [1.97, 6.013, 16.073], [5.979, 2.003, 16.073], [-0.003, 7.983, 16.096], [-0.004, 4.034, 16.093], [4.006, 3.974, 16.094], [4.006, 8.044, 16.094], [6.045, 6.013, 16.137], [2.035, 2.003, 16.136], [2.001, 4.015, 16.35], [2.001, 8.012, 16.35], [6.011, 4.002, 16.348], [6.01, 0.005, 16.352], [2.006, 6.015, 18.335], [2.009, 2.004, 18.365], [6.018, 6.015, 18.365], [6.016, 2.004, 18.335], [4.008, 4.009, 18.342], [4.007, 0.001, 18.35], [8.017, 4.009, 18.341], [8.017, -0.003, 18.351], [4.009, 6.015, 18.486], [4.016, 2.004, 18.255], [0.006, 6.013, 18.255], [-0.0, 2.002, 18.486], [2.071, 6.012, 20.508], [1.94, 2.002, 20.517], [5.949, 6.012, 20.517], [6.08, 2.002, 20.508], [4.011, 4.069, 20.508], [4.012, 7.948, 20.514], [0.002, 3.94, 20.506], [0.001, 8.08, 20.516], [2.006, 4.008, 20.522], [2.006, -0.002, 20.53], [6.016, 4.008, 20.523], [6.016, -0.002, 20.529], [2.004, 6.018, 22.676], [2.006, 2.0, 22.684], [6.016, 6.018, 22.684], [6.014, 2.0, 22.676], [4.007, 4.002, 22.66], [4.008, -0.005, 22.691], [8.017, 4.014, 22.66], [8.017, 0.002, 22.691], [4.011, 6.012, 22.542], [4.012, 1.995, 22.786], [0.002, 6.019, 22.787], [0.001, 2.004, 22.542]]}, "structure_relaxed_in_r2scan": {"lattice_angstrom": [[8.019, 0.0, 0.0], [0.0, 8.019, 0.0], [0.007, -4.013, 40.996]], "species": ["O", "O", "O", "O", "Nb", "Nb", "Nb", "Nb", "Nb", "Nb", "Nb", "Nb", "O", "O", "O", "O", "O", "O", "Nb", "Nb", "Nb", "Nb", "O", "O", "As", "As", "As", "As", "Ga", "Ga", "Ga", "Ga", "As", "As", "As", "As", "Ga", "Ga", "Ga", "Ga", "As", "As", "As", "As", "Ga", "Ga", "Ga", "Ga", "As", "As", "As", "As", "Ga", "Ga", "Ga", "Ga", "As", "As", "As", "As", "Ga", "Ga", "Ga", "Ga", "As", "As", "As", "As", "Ga", "Ga", "Ga", "Ga", "As", "As", "As", "As", "Ga", "Ga", "Ga", "Ga", "As", "As", "As", "As", "Ga", "Ga", "Ga", "Ga", "As", "As", "As", "As", "O", "O", "Nb", "Nb", "Nb", "Nb", "O", "O", "O", "O", "O", "O", "Nb", "Nb", "Nb", "Nb", "Nb", "Nb", "Nb", "Nb", "O", "O", "O", "O", "O", "O", "O", "O", "O", "O", "O", "O", "Nb", "Nb", "Nb", "Nb", "Nb", "Nb", "Nb", "Nb", "Nb", "Nb", "Nb", "Nb", "O", "O", "O", "O", "O", "O", "O", "O", "O", "O", "O", "O", "Nb", "Nb", "Nb", "Nb"], "cartesian_positions_angstrom": [[6.014, 8.021, -16.334], [2.005, 8.02, -16.334], [6.014, 4.011, -16.305], [2.005, 4.011, -16.305], [4.01, 8.019, -16.105], [0.0, 8.022, -16.106], [2.007, 6.017, -16.082], [6.012, 6.018, -16.083], [2.002, 2.004, -16.083], [6.016, 2.005, -16.082], [4.01, 4.014, -16.079], [-0.0, 4.008, -16.079], [4.009, 8.02, -14.099], [8.019, 8.022, -14.099], [2.005, 6.034, -14.021], [6.014, 6.034, -14.022], [2.004, 1.987, -14.023], [6.015, 1.988, -14.021], [8.02, 6.023, -14.001], [4.01, 6.021, -13.996], [-0.0, 2.002, -13.997], [4.01, 1.999, -14.001], [4.01, 4.011, -13.982], [8.019, 4.011, -13.982], [4.011, 6.74, -11.3], [4.008, 1.271, -11.302], [0.0, 6.743, -11.299], [8.019, 1.275, -11.303], [2.006, 6.209, -9.94], [6.015, 6.208, -9.939], [6.014, 1.806, -9.942], [2.005, 1.807, -9.941], [2.004, 4.007, -8.737], [6.015, 4.006, -8.737], [2.005, 8.018, -8.317], [6.015, 8.018, -8.317], [4.01, 4.009, -7.238], [-0.0, 4.01, -7.237], [4.01, -0.002, -6.965], [0.0, 8.02, -6.964], [4.01, 5.953, -5.676], [4.01, 2.063, -5.677], [8.019, 5.955, -5.677], [8.02, 2.065, -5.676], [6.015, 2.005, -4.253], [6.015, 6.015, -4.253], [2.005, 2.005, -4.253], [2.005, 6.015, -4.253], [6.015, 4.01, -2.835], [6.015, 0.0, -2.835], [2.005, 4.01, -2.835], [2.005, 0.0, -2.835], [0.0, 0.0, -1.418], [0.0, 4.01, -1.418], [4.01, 0.0, -1.418], [4.01, 4.01, -1.418], [0.0, 2.005, 0.0], [0.0, 6.015, 0.0], [4.01, 2.005, 0.0], [4.01, 6.015, 0.0], [2.005, 6.015, 1.418], [2.005, 2.005, 1.418], [6.015, 6.015, 1.418], [6.015, 2.005, 1.418], [2.005, 0.0, 2.835], [2.005, 4.01, 2.835], [6.015, 0.0, 2.835], [6.015, 4.01, 2.835], [4.01, 4.01, 4.253], [4.01, 0.0, 4.253], [8.019, 4.01, 4.253], [8.019, 0.0, 4.253], [4.051, 6.014, 5.676], [3.969, 2.005, 5.674], [7.979, 6.014, 5.674], [8.061, 2.005, 5.676], [6.014, 2.005, 7.002], [2.005, 6.014, 7.001], [6.016, 6.014, 7.193], [2.006, 2.005, 7.193], [6.016, 3.903, 8.519], [6.017, 0.107, 8.519], [2.007, 4.116, 8.519], [2.007, 7.912, 8.518], [0.001, 4.009, 9.958], [8.022, 8.02, 9.957], [4.012, -0.001, 9.957], [4.011, 4.01, 9.959], [4.721, 6.014, 11.307], [0.711, 2.005, 11.307], [7.32, 6.016, 11.305], [3.31, 2.003, 11.306], [2.011, 6.012, 13.996], [6.02, 2.004, 13.996], [4.024, 6.013, 14.01], [0.014, 2.004, 14.01], [8.02, 6.012, 14.006], [4.01, 2.004, 14.005], [4.016, 4.008, 14.033], [8.026, -0.002, 14.031], [8.026, 4.008, 14.033], [4.016, 8.019, 14.031], [6.022, 6.011, 14.1], [2.012, 2.004, 14.1], [2.009, 6.014, 16.087], [6.019, 2.002, 16.087], [0.006, 8.015, 16.091], [0.006, 4.01, 16.095], [4.016, 4.005, 16.095], [4.016, 8.02, 16.09], [6.024, 6.013, 16.112], [2.014, 2.003, 16.112], [2.011, 4.012, 16.331], [2.011, 8.014, 16.332], [6.021, 4.004, 16.331], [6.021, 0.002, 16.332], [2.013, 6.015, 18.339], [2.012, 2.001, 18.36], [6.022, 6.015, 18.36], [6.022, 2.001, 18.339], [4.017, 4.009, 18.34], [4.017, -0.002, 18.354], [8.027, 4.007, 18.34], [8.026, -0.002, 18.354], [4.016, 6.014, 18.388], [4.018, 2.003, 18.371], [0.009, 6.012, 18.371], [0.006, 2.002, 18.388], [2.011, 6.012, 20.501], [2.013, 2.003, 20.503], [6.023, 6.013, 20.503], [6.021, 2.004, 20.501], [4.017, 4.007, 20.492], [4.017, 8.019, 20.515], [0.007, 4.009, 20.493], [0.007, 8.017, 20.515], [2.012, 4.008, 20.507], [2.012, -0.002, 20.514], [6.022, 4.008, 20.507], [6.022, -0.002, 20.514], [2.013, 6.013, 22.658], [2.011, 2.002, 22.662], [6.021, 6.014, 22.662], [6.022, 2.002, 22.658], [4.017, 4.007, 22.641], [4.017, -0.004, 22.672], [8.027, 4.009, 22.641], [8.027, 0.0, 22.672], [4.017, 6.013, 22.625], [4.016, 1.999, 22.642], [0.007, 6.017, 22.642], [0.007, 2.003, 22.625]]}}, {"contact_face": "(110)", "contact_strains_percent": [0.8, -4.9], "area_angstrom2": 96.5, "formula": "As54Ga49Nb49O57", "electron_barrier_eV": 0.89, "hole_barrier_eV": 0.34, "interface_energy_J_per_m2": 0.64, "k_mesh": [6, 2, 1], "largest_force_eV_per_angstrom": 0.091, "relaxation_settled": true, "thickest_mixed_layer_angstrom": 0.9, "contact_atoms": 106, "contact_atoms_over_3.6_angstrom_from_the_semiconductors": 71, "structure_from_the_learned_potential": {"lattice_angstrom": [[4.01, 4.01, 0.0], [-12.029, 12.029, 0.0], [-0.899, 2.192, 38.843]], "species": ["Nb", "Nb", "Nb", "O", "O", "O", "Nb", "Nb", "O", "O", "O", "O", "Nb", "Nb", "Nb", "O", "O", "O", "O", "Nb", "Nb", "O", "Nb", "O", "O", "O", "O", "Ga", "O", "Nb", "O", "O", "Nb", "Nb", "Nb", "Nb", "O", "As", "As", "As", "As", "As", "As", "Ga", "Ga", "Ga", "Ga", "Ga", "Ga", "As", "As", "As", "As", "As", "As", "Ga", "Ga", "Ga", "Ga", "Ga", "Ga", "As", "As", "As", "As", "As", "As", "Ga", "Ga", "Ga", "Ga", "Ga", "Ga", "As", "As", "As", "As", "As", "As", "Ga", "Ga", "Ga", "Ga", "Ga", "Ga", "As", "As", "As", "As", "As", "As", "Ga", "Ga", "Ga", "Ga", "Ga", "Ga", "As", "As", "As", "As", "As", "As", "Ga", "Ga", "Ga", "Ga", "Ga", "Ga", "As", "As", "As", "As", "As", "As", "Ga", "Ga", "Ga", "Ga", "Ga", "Ga", "As", "As", "As", "As", "As", "As", "Ga", "Ga", "Ga", "Ga", "Ga", "Ga", "As", "As", "As", "As", "As", "As", "O", "O", "Nb", "Nb", "Nb", "Nb", "O", "Nb", "O", "O", "Nb", "Nb", "O", "Nb", "O", "O", "O", "Nb", "O", "O", "O", "O", "O", "Nb", "O", "Nb", "Nb", "O", "Nb", "O", "Nb", "O", "O", "Nb", "Nb", "O", "Nb", "O", "O", "O", "O", "O", "Nb", "Nb", "Nb", "Nb", "O", "O", "O", "O", "O", "O", "O", "O", "Nb", "Nb", "Nb", "Nb", "Nb", "Nb", "Nb", "Nb", "O", "O", "O", "O", "Nb", "Nb", "Nb", "Nb"], "cartesian_positions_angstrom": [[1.16, 2.018, -16.474], [-1.782, 4.85, -16.534], [0.354, 6.992, -16.537], [-6.265, 9.509, -16.494], [-4.324, 11.492, -16.447], [-3.253, 6.494, -16.524], [-5.803, 13.03, -16.31], [-7.811, 11.043, -16.259], [-1.297, 8.48, -16.496], [-0.244, 3.514, -16.538], [1.715, 5.482, -16.508], [-9.253, 12.65, -16.39], [-4.746, 8.018, -16.383], [-2.854, 9.963, -16.376], [3.25, 4.154, -16.385], [-7.37, 14.55, -16.299], [-2.859, 4.028, -15.002], [0.121, 1.167, -14.934], [-0.733, 5.977, -14.909], [-5.244, 10.374, -14.881], [-2.396, 7.572, -14.938], [-5.742, 6.969, -14.945], [-8.133, 13.412, -14.703], [-6.166, 13.432, -14.272], [-8.402, 11.54, -14.29], [-3.273, 6.381, -13.672], [-4.235, 11.605, -13.666], [1.375, 1.853, -13.521], [-6.257, 9.256, -13.537], [-8.204, 9.595, -13.685], [-1.314, 8.547, -13.571], [1.143, 3.804, -13.518], [-2.851, 9.986, -13.471], [-4.635, 7.946, -13.316], [-0.15, 5.042, -13.296], [-3.5, 4.413, -12.96], [-1.601, 4.149, -12.597], [-8.012, 14.566, -11.568], [0.144, 1.116, -11.436], [-4.037, 9.61, -11.253], [0.091, 6.482, -11.221], [-4.166, 6.214, -11.168], [-8.116, 10.599, -11.328], [-9.927, 13.911, -10.03], [-1.846, 1.88, -9.999], [-6.162, 10.011, -9.997], [-6.07, 14.097, -10.005], [-2.035, 6.109, -9.876], [-2.094, 9.922, -9.756], [-1.906, 3.977, -8.614], [1.992, 3.92, -8.571], [-6.032, 12.051, -8.587], [-6.105, 8.024, -8.505], [-9.979, 12.018, -8.471], [-2.004, 7.98, -8.341], [4.014, 4.011, -7.121], [0.029, 4.009, -7.102], [-3.916, 3.979, -7.098], [-4.074, 12.06, -7.096], [-7.984, 12.03, -7.087], [-4.091, 8.019, -7.054], [-8.019, 10.033, -5.657], [-8.014, 14.042, -5.676], [-4.004, 5.992, -5.674], [-4.029, 10.041, -5.67], [-0.008, 2.002, -5.682], [0.02, 6.001, -5.671], [-6.015, 6.015, -4.253], [-6.015, 10.024, -4.253], [-2.005, 2.005, -4.253], [-2.005, 6.015, -4.253], [-10.024, 10.024, -4.253], [-10.024, 14.034, -4.253], [-6.015, 8.019, -2.835], [-6.015, 12.029, -2.835], [-2.005, 4.01, -2.835], [-2.005, 8.019, -2.835], [-10.024, 12.029, -2.835], [2.005, 4.01, -2.835], [-4.01, 4.01, -1.418], [-4.01, 8.019, -1.418], [0.0, 0.0, -1.418], [0.0, 4.01, -1.418], [-8.019, 8.019, -1.418], [-8.019, 12.029, -1.418], [-4.01, 6.015, 0.0], [-4.01, 10.024, 0.0], [0.0, 2.005, 0.0], [0.0, 6.015, 0.0], [-8.019, 10.024, 0.0], [-8.019, 14.034, 0.0], [-2.005, 2.005, 1.418], [-2.005, 6.015, 1.418], [-10.024, 10.024, 1.418], [2.005, 2.005, 1.418], [-6.015, 6.015, 1.418], [-6.015, 10.024, 1.418], [-2.005, 4.01, 2.835], [-2.005, 8.019, 2.835], [-10.024, 12.029, 2.835], [2.005, 4.01, 2.835], [-6.015, 8.019, 2.835], [-6.015, 12.029, 2.835], [0.0, 0.0, 4.253], [0.0, 4.01, 4.253], [-8.019, 8.019, 4.253], [-8.019, 12.029, 4.253], [-4.01, 4.01, 4.253], [-4.01, 8.019, 4.253], [-0.014, 1.998, 5.65], [-0.008, 6.039, 5.679], [-8.036, 10.017, 5.692], [-8.035, 14.017, 5.636], [-3.976, 6.036, 5.709], [-4.0, 10.011, 5.695], [-10.034, 13.963, 7.024], [2.003, 6.042, 7.065], [-1.966, 6.117, 7.157], [-6.075, 13.984, 7.079], [-5.989, 6.037, 7.118], [-6.019, 9.997, 7.113], [1.984, 3.956, 8.377], [-1.904, 4.05, 8.508], [-10.095, 11.988, 8.479], [-6.046, 11.999, 8.518], [-6.065, 8.009, 8.579], [-1.92, 8.124, 8.652], [3.902, 4.052, 9.839], [0.122, 4.032, 9.922], [-8.086, 11.862, 9.868], [-3.798, 4.095, 10.023], [-4.043, 8.101, 9.957], [-8.094, 8.128, 10.019], [-8.501, 13.958, 11.042], [-3.274, 6.224, 11.31], [0.884, 5.951, 11.345], [-4.6, 10.108, 11.294], [-0.662, 1.934, 11.466], [-8.387, 10.056, 11.522], [-2.067, 9.086, 12.402], [-10.881, 12.158, 12.845], [0.665, 3.878, 13.179], [-6.834, 14.169, 12.877], [-9.551, 13.659, 13.389], [-1.66, 7.188, 13.246], [-1.038, 5.308, 13.339], [-6.328, 10.396, 13.199], [-6.516, 12.245, 13.259], [-5.316, 7.974, 13.36], [-3.742, 9.15, 13.56], [-4.586, 6.183, 13.512], [-3.793, 4.058, 13.592], [3.355, 4.281, 13.879], [-7.892, 14.399, 14.707], [1.512, 5.01, 14.726], [-9.611, 12.332, 14.951], [-2.343, 4.743, 14.703], [-4.537, 10.836, 14.732], [-6.953, 9.467, 14.756], [-0.64, 3.212, 14.766], [-1.978, 8.746, 14.769], [-0.209, 0.6, 16.154], [-2.787, 7.224, 16.02], [-9.224, 9.684, 16.309], [-7.784, 8.134, 16.247], [-10.673, 11.142, 16.365], [-7.202, 11.727, 16.392], [-1.688, 2.068, 16.349], [-3.171, 3.681, 16.296], [-8.606, 13.242, 16.472], [-1.189, 5.609, 16.273], [-4.229, 8.692, 16.305], [-5.713, 10.275, 16.357], [0.474, 4.132, 16.401], [1.855, 2.629, 16.502], [-4.756, 5.284, 16.364], [-6.201, 6.755, 16.397], [-0.648, 3.142, 17.848], [-3.638, 6.237, 17.775], [-6.758, 9.199, 17.801], [-9.682, 12.195, 17.901], [-0.118, 6.582, 17.712], [-3.3, 9.759, 17.758], [-6.14, 12.685, 17.799], [2.885, 3.702, 17.837], [-1.171, 5.667, 19.281], [-4.203, 8.663, 19.332], [-7.188, 11.69, 19.397], [1.863, 2.682, 19.455], [-3.182, 3.659, 19.28], [-6.208, 6.66, 19.346], [-9.19, 9.689, 19.397], [-0.131, 0.692, 19.456], [-1.675, 2.163, 19.374], [-4.648, 5.202, 19.357], [-7.74, 8.128, 19.246], [-10.696, 11.191, 19.391], [0.364, 4.178, 19.375], [-2.72, 7.138, 19.382], [-5.672, 10.21, 19.273], [-8.684, 13.204, 19.442], [1.332, 5.226, 20.898], [-1.668, 8.178, 20.824], [-4.679, 11.173, 20.853], [-7.667, 14.2, 20.977], [-2.19, 4.693, 20.878], [-5.093, 7.568, 20.866], [-8.277, 10.764, 20.916], [0.767, 1.752, 21.052]]}, "structure_relaxed_in_r2scan": {"lattice_angstrom": [[4.01, 4.01, 0.0], [-12.029, 12.029, 0.0], [-0.96, 2.289, 38.785]], "species": ["Nb", "Nb", "Nb", "O", "O", "O", "Nb", "Nb", "O", "O", "O", "O", "Nb", "Nb", "Nb", "O", "O", "O", "O", "Nb", "Nb", "O", "Nb", "O", "O", "O", "O", "Ga", "O", "Nb", "O", "O", "Nb", "Nb", "Nb", "Nb", "O", "As", "As", "As", "As", "As", "As", "Ga", "Ga", "Ga", "Ga", "Ga", "Ga", "As", "As", "As", "As", "As", "As", "Ga", "Ga", "Ga", "Ga", "Ga", "Ga", "As", "As", "As", "As", "As", "As", "Ga", "Ga", "Ga", "Ga", "Ga", "Ga", "As", "As", "As", "As", "As", "As", "Ga", "Ga", "Ga", "Ga", "Ga", "Ga", "As", "As", "As", "As", "As", "As", "Ga", "Ga", "Ga", "Ga", "Ga", "Ga", "As", "As", "As", "As", "As", "As", "Ga", "Ga", "Ga", "Ga", "Ga", "Ga", "As", "As", "As", "As", "As", "As", "Ga", "Ga", "Ga", "Ga", "Ga", "Ga", "As", "As", "As", "As", "As", "As", "Ga", "Ga", "Ga", "Ga", "Ga", "Ga", "As", "As", "As", "As", "As", "As", "O", "O", "Nb", "Nb", "Nb", "Nb", "O", "Nb", "O", "O", "Nb", "Nb", "O", "Nb", "O", "O", "O", "Nb", "O", "O", "O", "O", "O", "Nb", "O", "Nb", "Nb", "O", "Nb", "O", "Nb", "O", "O", "Nb", "Nb", "O", "Nb", "O", "O", "O", "O", "O", "Nb", "Nb", "Nb", "Nb", "O", "O", "O", "O", "O", "O", "O", "O", "Nb", "Nb", "Nb", "Nb", "Nb", "Nb", "Nb", "Nb", "O", "O", "O", "O", "Nb", "Nb", "Nb", "Nb"], "cartesian_positions_angstrom": [[1.185, 1.985, -16.41], [-1.773, 4.793, -16.5], [0.353, 6.92, -16.504], [-6.238, 9.431, -16.452], [-4.288, 11.424, -16.419], [-3.231, 6.433, -16.497], [-5.786, 13.005, -16.251], [-7.805, 10.993, -16.2], [-1.276, 8.412, -16.459], [-0.248, 3.469, -16.516], [1.716, 5.434, -16.51], [-9.267, 12.604, -16.352], [-4.738, 7.925, -16.352], [-2.784, 9.921, -16.361], [3.243, 4.084, -16.341], [-7.377, 14.52, -16.247], [-2.811, 3.917, -15.006], [0.112, 1.13, -14.928], [-0.799, 5.937, -14.912], [-5.252, 10.346, -14.85], [-2.354, 7.489, -14.87], [-5.767, 6.932, -14.907], [-8.139, 13.384, -14.593], [-6.158, 13.42, -14.215], [-8.408, 11.529, -14.255], [-3.312, 6.306, -13.688], [-4.222, 11.548, -13.635], [1.402, 1.88, -13.473], [-6.218, 9.19, -13.471], [-8.15, 9.528, -13.674], [-1.296, 8.498, -13.524], [1.251, 3.841, -13.443], [-2.791, 9.9, -13.366], [-4.623, 7.886, -13.254], [-0.014, 5.124, -13.283], [-3.389, 4.269, -12.936], [-1.553, 4.288, -12.533], [-8.007, 14.595, -11.544], [0.123, 1.138, -11.423], [-4.018, 9.62, -11.198], [0.036, 6.468, -11.142], [-4.165, 6.128, -11.156], [-8.079, 10.735, -11.37], [-9.941, 13.938, -10.02], [-1.885, 1.917, -9.966], [-6.185, 9.998, -10.002], [-6.032, 14.119, -10.041], [-2.067, 6.116, -9.842], [-2.064, 9.931, -9.713], [-1.92, 3.99, -8.567], [1.99, 3.931, -8.553], [-6.012, 12.06, -8.612], [-6.112, 8.038, -8.484], [-9.963, 12.021, -8.479], [-2.028, 7.982, -8.301], [4.025, 4.007, -7.128], [0.024, 4.008, -7.085], [-3.928, 3.979, -7.078], [-4.083, 12.064, -7.084], [-7.964, 12.031, -7.102], [-4.103, 8.026, -7.032], [-8.018, 10.043, -5.659], [-8.011, 14.04, -5.682], [-4.009, 5.995, -5.663], [-4.032, 10.051, -5.661], [-0.006, 1.995, -5.68], [0.018, 5.998, -5.66], [-6.015, 6.015, -4.253], [-6.015, 10.024, -4.253], [-2.005, 2.005, -4.253], [-2.005, 6.015, -4.253], [-10.024, 10.024, -4.253], [-10.024, 14.034, -4.253], [-6.015, 8.019, -2.835], [-6.015, 12.029, -2.835], [-2.005, 4.01, -2.835], [-2.005, 8.019, -2.835], [-10.024, 12.029, -2.835], [2.005, 4.01, -2.835], [-4.01, 4.01, -1.418], [-4.01, 8.019, -1.418], [0.0, 0.0, -1.418], [0.0, 4.01, -1.418], [-8.019, 8.019, -1.418], [-8.019, 12.029, -1.418], [-4.01, 6.015, 0.0], [-4.01, 10.024, 0.0], [0.0, 2.005, 0.0], [0.0, 6.015, 0.0], [-8.019, 10.024, 0.0], [-8.019, 14.034, 0.0], [-2.005, 2.005, 1.418], [-2.005, 6.015, 1.418], [-10.024, 10.024, 1.418], [2.005, 2.005, 1.418], [-6.015, 6.015, 1.418], [-6.015, 10.024, 1.418], [-2.005, 4.01, 2.835], [-2.005, 8.019, 2.835], [-10.024, 12.029, 2.835], [2.005, 4.01, 2.835], [-6.015, 8.019, 2.835], [-6.015, 12.029, 2.835], [0.0, 0.0, 4.253], [0.0, 4.01, 4.253], [-8.019, 8.019, 4.253], [-8.019, 12.029, 4.253], [-4.01, 4.01, 4.253], [-4.01, 8.019, 4.253], [-0.008, 2.001, 5.649], [-0.006, 6.038, 5.679], [-8.031, 10.018, 5.681], [-8.036, 14.019, 5.625], [-3.979, 6.037, 5.698], [-4.001, 10.009, 5.685], [-10.025, 13.97, 7.027], [2.009, 6.05, 7.068], [-1.974, 6.12, 7.15], [-6.072, 13.985, 7.054], [-5.991, 6.032, 7.106], [-6.016, 9.992, 7.102], [2.011, 3.969, 8.373], [-1.902, 4.058, 8.502], [-10.08, 11.978, 8.447], [-6.048, 12.003, 8.488], [-6.076, 8.006, 8.56], [-1.91, 8.121, 8.635], [3.944, 4.023, 9.837], [0.132, 4.048, 9.906], [-8.08, 11.85, 9.848], [-3.793, 4.073, 10.046], [-4.043, 8.105, 9.927], [-8.115, 8.148, 10.01], [-8.448, 13.926, 11.017], [-3.274, 6.22, 11.268], [1.007, 5.919, 11.346], [-4.658, 10.104, 11.236], [-0.488, 2.002, 11.412], [-8.4, 10.064, 11.505], [-2.124, 9.086, 12.349], [-10.967, 12.116, 12.872], [0.635, 3.903, 13.166], [-6.806, 14.154, 12.9], [-9.563, 13.726, 13.354], [-1.666, 7.236, 13.181], [-1.064, 5.313, 13.266], [-6.327, 10.374, 13.208], [-6.504, 12.254, 13.26], [-5.346, 7.928, 13.277], [-3.809, 9.157, 13.507], [-4.613, 6.125, 13.455], [-3.841, 4.016, 13.603], [3.264, 4.257, 13.836], [-7.907, 14.415, 14.756], [1.425, 5.051, 14.774], [-9.647, 12.36, 14.904], [-2.359, 4.848, 14.618], [-4.518, 10.827, 14.726], [-6.969, 9.41, 14.726], [-0.719, 3.257, 14.755], [-2.032, 8.766, 14.746], [-0.218, 0.683, 16.254], [-2.778, 7.305, 16.122], [-9.252, 9.729, 16.309], [-7.821, 8.144, 16.219], [-10.716, 11.205, 16.35], [-7.272, 11.735, 16.386], [-1.715, 2.116, 16.322], [-3.217, 3.749, 16.252], [-8.677, 13.266, 16.433], [-1.25, 5.605, 16.296], [-4.31, 8.7, 16.361], [-5.756, 10.262, 16.316], [0.398, 4.169, 16.381], [1.79, 2.662, 16.479], [-4.828, 5.283, 16.349], [-6.261, 6.792, 16.404], [-0.709, 3.204, 17.869], [-3.702, 6.261, 17.772], [-6.792, 9.215, 17.816], [-9.731, 12.234, 17.914], [-0.232, 6.709, 17.654], [-3.305, 9.751, 17.766], [-6.215, 12.74, 17.763], [2.824, 3.742, 17.827], [-1.194, 5.724, 19.265], [-4.242, 8.712, 19.336], [-7.233, 11.733, 19.371], [1.805, 2.716, 19.446], [-3.239, 3.693, 19.259], [-6.255, 6.7, 19.339], [-9.255, 9.718, 19.372], [-0.198, 0.718, 19.442], [-1.712, 2.212, 19.364], [-4.711, 5.222, 19.297], [-7.753, 8.209, 19.312], [-10.737, 11.236, 19.422], [0.31, 4.206, 19.396], [-2.723, 7.203, 19.303], [-5.759, 10.216, 19.308], [-8.738, 13.23, 19.459], [1.279, 5.283, 20.86], [-1.734, 8.229, 20.775], [-4.73, 11.205, 20.85], [-7.703, 14.218, 20.942], [-2.231, 4.731, 20.805], [-5.2, 7.662, 20.851], [-8.269, 10.746, 20.892], [0.75, 1.745, 21.028]]}}], "notes_on_the_results": {"notes": ["in cells 1, 2 and 3 the two interfaces together are rich in the semiconductor's anions, as the search could choose among a face's endings and add atoms; a real contact with fewer to draw on could have another barrier", "the chemical potentials given are in the middle of the range that the two crystals allow; the search could add or remove atoms at those, as if from a reservoir, and the interface energy includes what that gained; had the two crystals been their only source, with pure elements left over, the same cells would give about 1.6 J/m², or less if those elements reacted in turn", "at electron barriers under 0.23 eV the Fermi level is inside r²SCAN's own conduction band, whose electrons may hold the barrier up", "the calculated gap is 0.2 to 0.4 eV narrower than the measured one"]}, "run_times": ["structure search with the learned potential PET-MAD, 5 runs (152 to 209 atoms): 817 to 1,198 s each on 16 vCPUs (AMD EPYC, Intel Xeon).", "r²SCAN relaxation in our DFT code, 3 runs (152 to 209 atoms): 461 to 1,396 s each on 16 vCPUs (AMD EPYC, Intel Xeon).", "r²SCAN single point in our DFT code (209 atoms): 353 s on 60 vCPUs (AMD EPYC).", "r²SCAN single point in our DFT code (152 atoms): 181 s on 16 vCPUs (Intel Xeon).", "r²SCAN single point in our DFT code (209 atoms): 207 s on 60 vCPUs (AMD EPYC)."]}